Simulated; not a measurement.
{"formula": "SiP2O7", "space_group": "Pa-3", "property": "the optical frequencies, with the atoms that move in each", "method": {"name": "lattice dynamics at Γ, starting from the crystal as relaxed in BEEF-vdW", "program": "VASP 6.6.1", "run_in": "BEEF-vdW", "as_run": ["VASP calculated the vibrations at Γ from displacements in BEEF-vdW, for the relaxed crystal."], "in_general": "The harmonic frequencies at the zone centre of the primitive cell are calculated in the ground state's own method and magnetic order, for a metal or an insulator. They leave out the longitudinal shift, anharmonicity and the rest of the zone, so they can't show that a crystal is stable. Against 15 or more crystals' measurements, r²SCAN's and HSE06's highest frequency was typically 2 or 3% off, more if soft. Our DFT code gives the force constants, or VASP the forces on displaced atoms, from which our own scripts take them. The scripts impose the crystal's symmetry and the acoustic sum rule, and find the modes.", "caveats": ["This is the small average cell, with straight P–O–P links. The real cubic crystal has a cell 27 times as large, in which most are bent."]}, "notes": ["VASP calculated the vibrations at Γ from displacements in BEEF-vdW, for the relaxed crystal."], "structure": {"cell": {"a": 7.719}, "sites": [["Si", "4a", 0, 0, 0], ["P", "8c", 0.3804, 0.3804, 0.3804], ["O", "4b", 0.5, 0.5, 0.5], ["O", "24d", 0.0611, 0.6945, 0.3959]], "relaxed_in": "BEEF-vdW", "starting_structure": "a calculated one from the Materials Project"}, "values": {"lowest_optical_vibration_at_Γ_in_cm⁻¹": 88, "highest_vibration_at_Γ_without_the_longitudinal_shift_in_cm⁻¹": 1308}, "notes_on_the_results": {"notes": ["Optical vibrations at Γ in cm⁻¹, each with the element that has the largest share of its kinetic energy: 88 (×2, 85% O), 91 (×3, 99% O), 109 (75% O), 109 (×3, 86% O), 130 (×3, 92% O), 179 (69% O), 199 (×3, 71% O), 218 (×3, 94% O), 228 (×2, 85% O), 238 (91% O), 242 (×2, 63% O), 255 (×3, 79% O), 261 (×3, 89% O), 315 (×3, 57% O), 351 (×3, 83% O), 351 (×3, 47% Si), 368 (×3, 88% O), 370 (97% O), 377 (×2, 59% O), 382 (×2, 93% O), 389 (×3, 89% O), 412 (47% O), 414 (×3, 50% O), 414 (×3, 86% O), 420 (×2, 91% O), 423 (×3, 82% O), 424 (×3, 71% O), 531 (×2, 60% O), 548 (×3, 69% O), 558 (×3, 52% O), 582 (49% Si), 599 (×3, 47% Si), 619 (×3, 38% Si), 630 (×2, 39% O), 650 (×3, 44% O), 677 (79% P), 696 (×3, 72% P), 986 (82% O), 988 (×3, 80% O), 1089 (×2, 63% O), 1092 (×3, 61% O), 1143 (×3, 87% O), 1145 (×3, 94% O), 1150 (×3, 66% O), 1151 (96% O), 1155 (×2, 63% O), 1167 (×3, 65% O), 1204 (91% O), 1308 (×3, 69% O). In a polar crystal these are the transverse frequencies.", "Each element's frequency in cm⁻¹, if one of its atoms moved in every primitive cell, all in step, with the other atoms held, as a root mean square over sites and directions: Si 497, P 740 and O 650. The root mean square of all the frequencies at Γ, with the three acoustic ones as zero, is 656 cm⁻¹."]}, "run_times": {"this_calculation": ["VASP, BEEF-vdW forces in one displaced cell for Γ phonons, 10 runs (40 atoms, 3×3×3 k-mesh): 2.9 to 11 min each on 16 vCPUs, summing to 81 min."]}}